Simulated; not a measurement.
{"formula": "Bi2Te2O7", "space_group": "C2/m", "property": "dielectric response", "method": {"name": "r²SCAN perturbation theory, at 0 K", "program": "dft", "known_error": "In our tests of r²SCAN on salts of Pb or Bi, without spin–orbit coupling, no electronic permittivity under 10 was compared with a measurement."}, "notes": ["The indices and the reflectance, at normal incidence, hold well below the gap and above the vibrations, and the polarisability is by Clausius and Mossotti's relation. A single permittivity is a mean over directions, and the single index and the reflectance follow from the mean electronic permittivity. The principal indices are listed lowest first, and the birefringence is their spread.", "Tensors have x along a and y in the plane of a and b, and a Born tensor is that of the atom at its site's listed position, with a row for each direction of the field. An element's sites are numbered in the structure's order.", "The listed frequencies are harmonic, at Γ and transverse, with each degenerate set given once, and a negative one is imaginary. Stability away from Γ wasn't calculated.", "The remaining notes are on the crystal's structure and ground state.", "With spin–orbit coupling a gap in r²SCAN is usually too narrow, so it needn't be nearer the real one than the gap without."], "caution": "Some of these results are doubtful; see the notes after them.", "structure": {"cell": {"a": 8.161, "b": 7.837, "c": 5.853, "beta": 98.38}, "sites": [["Bi", "4g", 0, 0.277, 0], ["Te", "4i", 0.2463, 0, 0.5756], ["O", "2c", 0, 0, 0.5], ["O", "4i", 0.4999, 0, 0.2273], ["O", "8j", 0.2331, 0.1877, 0.7768]], "relaxed_in": "r²SCAN", "starting_structure": "a calculated one from the Alexandria database"}, "values": {"static_permittivity": null, "electronic_permittivity": 4.72, "ionic_permittivity": null, "refractive_index": 2.17, "principal_refractive_indices": [1.999, 2.127, 2.373], "birefringence": 0.374, "reflectance_below_the_gap": 0.136, "electronic_polarisability_Å3_per_formula_unit": 24.5, "static_permittivity_tensor": null, "electronic_permittivity_tensor": [[5.22, 0, 0.71], [0, 4.52, 0], [0.71, 0, 4.4]], "born_charges_e": [{"site": "Bi", "mean": 4.02, "tensor": [[4.76, 0, 0.73], [0, 3.65, 0], [0.25, 0, 3.65]]}, {"site": "Te", "mean": 4.26, "tensor": [[5.05, 0, 1.68], [0, 3.82, 0], [1.94, 0, 3.92]]}, {"site": "O1", "mean": -2.75, "tensor": [[-5.44, 0, -0.99], [0, -1.04, 0], [-2.69, 0, -1.76]]}, {"site": "O2", "mean": -2.44, "tensor": [[-2.24, 0, -1.1], [0, -2.65, 0], [-0.55, 0, -2.45]]}, {"site": "O3", "mean": -2.23, "tensor": [[-2.42, -0.1, -0.41], [0.64, -2.15, -1.19], [-0.14, -0.66, -2.12]]}], "infrared_active_frequencies_cm-1": [-63, 45, 104, 139, 156, 171, 175, 275, 334, 338, 409, 525, 580, 620, 713], "permittivity_that_each_adds": null, "other_optical_frequencies_cm-1": [55, 77, 114, 122, 155, 175, 203, 289, 305, 316, 434, 436, 482, 629, 711], "highest_polar_longitudinal_frequency_cm-1": 746}, "ground_state": {"method": "r²SCAN", "program": "dft", "energy_above_hull_meV_per_atom": 52, "magnetic_order": "none"}, "notes_on_the_results": {"notes": ["The static permittivity is too unsure to count as a result. A vibration at Γ is imaginary, at 63i cm⁻¹, so in r²SCAN the crystal would distort, unless zero-point motion or heat holds it. The ions' response holds only at a minimum. Moving the atoms along the vibration at 63i cm⁻¹ would lower the space group to Cm. From the electrons and the real vibrations alone, the static permittivity would be 8.95 along b, and from 14.7 to 54.1 in the plane of a and c, with a mean of 25.9. That leaves out a polar vibration that came out imaginary or at zero, so a real crystal's value may be far higher for a field along that vibration's dipole.", "The lowest optical vibration's kinetic energy is 90% O, and the highest one's 95% O.", "By site, the lowest vibration's kinetic energy is 75% O1.", "The structure's symmetry forbids piezoelectricity.", "The remaining notes are on the crystal's structure and ground state.", "The crystal lies 52 meV per atom above another structure of this formula, one from the Materials Project in space group Pbcn.", "Without spin–orbit coupling, a wide gap in r²SCAN of an oxide of Bi is typically within about 10% of the measured edge of absorption."]}, "run_times": {"this_property": ["r²SCAN DFPT Γ-point phonons, permittivity and Born charges with their ground state (11 atoms, 45 k-points, further k-points of its own for the field's response): 24 s on 16 vCPUs (AMD EPYC)."]}}